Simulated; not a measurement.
{"formula": "Sc8RuSn2", "space_group": "Immm", "property": "relaxed structure and formation energy", "method": {"name": "r²SCAN", "program": "dft", "known_error": "On alloys and other crystals with few anions or none in our tests, it missed measured formation enthalpies by 0.05 eV per atom and volumes by 1.5% on average. Its competing phases and elements may have used any of our builds. Put on one zero, their energies agreed within 0.13 meV per atom in nine of ten, but about one magnetic run in fifty ended in another state."}, "notes": ["A learned potential took the relaxation's first steps, and DFT finished it. No distortion of lower symmetry was looked for, except any that an order of spins or orbitals brings, so the crystal may be unstable against one.", "The values with spin–orbit coupling rest on a further run, with no atom moved and the spins started along c. All the others leave it out.", "The hull is built from a list of measured and predicted phases of these elements, in the same method. Most of those were relaxed by a learned potential and then loosely by DFT, which in a few left the potential's cell as it was.", "In our tests the cohesive energies of 22 transition metals missed by 0.4 eV per atom on average, and a compound carries its elements' errors in proportion.", "The states at the Fermi level are averaged over about 0.1 eV.", "A label such as Sc1 counts that element's sites, in the structure's order.", "The formation energy is relative to hcp Sc (ferromagnetic in r²SCAN, unlike the real metal; the moments lower that metal by about 40 meV per Sc atom), hcp Ru and grey Sn.", "Our list of phases has no other structure of this formula, so none was compared.", "r²SCAN puts grey tin, the reference for Sn, about 0.1 eV per atom too far below white tin, the metal (against the real difference in Mehl et al., arXiv:2010.07168). So a metal's formation energy can be about 0.1 eV too high for each Sn atom, as our fit to measured intermetallics also finds, with a wide scatter. That changes its energy above the hull only where elemental Sn is a competing phase.", "r²SCAN can give a metal moments that are too large, or that the real one lacks, and can choose the wrong order."], "values": {"formation_energy_eV_per_atom": -0.469, "energy_above_hull_meV_per_atom": 41, "cohesive_energy_eV_per_atom": 4.56, "band_gap_eV": 0.0, "states_at_fermi_level_per_eV_per_atom": 0.74, "unenhanced_sommerfeld_coefficient_mJ_per_K2_per_mol_of_atoms": 1.75, "density_g_per_cm3": 4.73, "volume_Å3_per_atom": 22.28, "magnetic_order": "ferromagnetic", "kind_of_order_is_decided_in_this_method": true, "net_moment_μB_per_formula_unit": 4.68, "formation_energy_with_spin_orbit_eV_per_atom": -0.468, "band_gap_with_spin_orbit_eV": 0.0, "states_at_fermi_level_with_spin_orbit_per_eV_per_atom": 0.73, "dimensions_of_bonding": 3, "is_polar": false, "nearest_neighbours_Å": {"Sc–Ru": 2.54, "Sc–Sn": 3.11, "Sc–Sc": 3.16}, "neighbours": {"Sc1": "2 Ru at 3.01 Å, 8 Sc at 3.17 to 3.31 Å and 2 Sn at 3.20 Å", "Sc2": "8 Sc (2 at 3.16, 4 at 3.17 and 2 at 3.18 Å) and 4 Sn (2 at 3.17 and 2 at 3.27 Å)", "Sc3": "1 Ru at 2.54 Å, 3 Sn (2 at 3.11 and 1 at 3.22 Å) and 7 Sc (2 at 3.16, 4 at 3.17 and 1 at 3.38 Å)", "Ru": "8 Sc (4 at 2.54 and 4 at 3.01 Å) [distorted cube]", "Sn": "12 Sc at 3.11 to 3.27 Å [anticuboctahedron]"}, "lowest_mixture_of_other_formulas": [{"formula": "Sc3Sn", "space_group": "P6_3/mmc", "share_of_atoms": 0.523, "formation_energy_eV_per_atom": -0.509, "structure_is_from": "the Materials Project"}, {"formula": "Sc11Ru4", "space_group": "Fm-3m", "share_of_atoms": 0.341, "formation_energy_eV_per_atom": -0.411, "structure_is_from": "the Materials Project"}, {"formula": "Sc5Sn3", "space_group": "P6_3/mcm", "share_of_atoms": 0.136, "formation_energy_eV_per_atom": -0.753, "structure_is_from": "the Materials Project"}], "energy_above_that_mixture_meV_per_atom": 41}, "structure": {"cell": {"a": 5.081, "b": 6.543, "c": 14.74}, "sites": [["Sc", "4g", 0, 0.2468, 0], ["Sc", "4i", 0, 0, 0.1858], ["Sc", "8l", 0, 0.2416, 0.3714], ["Ru", "2b", 0, 0.5, 0.5], ["Sn", "4j", 0.5, 0, 0.3143]], "relaxed_in": "r²SCAN", "before_relaxation": {"source": "a calculated one from the Alexandria database", "space_group": "Immm", "cell": {"a": 5.051, "b": 6.593, "c": 14.725}, "sites": [["Sc", "4g", 0, 0.2442, 0], ["Sc", "4i", 0, 0, 0.1842], ["Sc", "8l", 0, 0.237, 0.3733], ["Ru", "2b", 0, 0.5, 0.5], ["Sn", "4j", 0.5, 0, 0.3135]]}}, "run_times": {"relaxation_and_ground_state": ["The learned potential PET-MAD, first guess at the structure, which DFT may not use (11 atoms): 11 s on 4 vCPUs (Intel Xeon).", "r²SCAN single point, 7 runs (11 atoms): from 11 s (144 k-points, light settings) to 37 s (144 k-points, spin-polarised, light settings) on 4 vCPUs (AMD EPYC), summing to 2.9 min.", "r²SCAN single point, 20 runs (spin-polarised): from 15 s (22 atoms, 72 k-points, light settings) to 1.7 min (22 atoms, 240 k-points) on 16 vCPUs, summing to 11 min.", "r²SCAN relaxation, 3 runs (spin-polarised, 5 steps): from 19 s (11 atoms, 160 k-points) to 61 s (22 atoms, 100 k-points) on 16 vCPUs, summing to 2.2 min.", "r²SCAN single point with band energies (11 atoms, 480 k-points, bands at 162 k-points, spin-polarised): 38 s on 16 vCPUs (AMD EPYC).", "r²SCAN single point with density of states (11 atoms, 72 k-points, 576-point k-mesh for the density of states, spin-polarised): 17 s on 16 vCPUs (AMD EPYC).", "r²SCAN+SOC single point with density of states (11 atoms, 72 k-points, 576-point k-mesh for the density of states): 45 s on 16 vCPUs (AMD EPYC).", "Together these used 4.3 vCPU-hours."]}}